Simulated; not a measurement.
{"formula": "CuPS3", "space_group": "P4_2/mnm", "property": "Seebeck coefficient against doping and temperature", "of": {"carriers": "electrons"}, "method": {"name": "Boltzmann equation at a constant relaxation time, on HSE06's bands with spin–orbit coupling, as our own script fitted them to its levels and r²SCAN's", "program": "The DFT code and BoltzTraP2 26.3.1"}, "notes": ["BoltzTraP2 interpolated the bands from 105 k-points that symmetry leaves distinct, and misses further points near the edges by about 3 meV.", "Each mass is that of one parabolic band with as many electrons and the same conductivity or Seebeck coefficient.", "The values without an axis are for grains of all orientations side by side.", "While one sign of carrier conducts, the coefficient depends on how the relaxation time changes with energy, and not on its length. The second set of values has scattering in proportion to the density of states, which in doped crystals missed measurements by more, nearly always falling short, and sometimes had the wrong sign.", "Doping only moves the Fermi level in the static crystal's bands, which is crude at 10²¹ per cm³. Phonon drag and polarons are left out, and whether the crystal can be so doped or so heated isn't calculated.", "The remaining notes are on the crystal's structure and ground state.", "r²SCAN puts Cu's and Ag's filled d levels too high, so such a compound's gap is typically 0.6 to 1.1 eV too narrow, and can close."], "caution": "Some of these results are doubtful; see the notes after them.", "values": {"net_doping_per_cm3": [1e+18, 1e+19, 1e+20, 1e+21], "seebeck_coefficient_microvolt_per_K": {"300 K": [-518, -324, -160, -76], "600 K": [-665, -468, -279, -126], "900 K": [-729, -531, -335, -153]}, "seebeck_coefficient_with_scattering_by_density_of_states_microvolt_per_K": {"300 K": [-427, -231, -54, -22], "600 K": [-554, -357, -166, -40], "900 K": [-630, -432, -237, -75]}, "seebeck_coefficient_by_axis_microvolt_per_K": {"a": {"300 K": [-519, -325, -161, -75], "600 K": [-663, -466, -276, -118], "900 K": [-722, -524, -328, -143]}, "c": {"300 K": [-507, -312, -139, -104], "600 K": [-700, -503, -321, -230], "900 K": [-808, -610, -417, -243]}}, "conductivity_over_relaxation_time_1e18_per_ohm_m_s": {"300 K": [0.021, 0.2, 1.5, 7.3], "600 K": [0.01, 0.1, 0.93, 6.6], "900 K": [0.007, 0.07, 0.68, 5.5]}, "conductivity_over_relaxation_time_by_axis_1e18_per_ohm_m_s": {"a": {"300 K": [0.029, 0.28, 2.1, 11], "600 K": [0.014, 0.14, 1.3, 9.2], "900 K": [0.0097, 0.097, 0.94, 7.4]}, "c": {"300 K": [0.0038, 0.036, 0.27, 0.7], "600 K": [0.0018, 0.018, 0.17, 1.3], "900 K": [0.0017, 0.017, 0.17, 1.7]}}, "fermi_level_above_the_conduction_band_bottom_eV": {"300 K": [-0.1, -0.04, 0.03, 0.14], "600 K": [-0.28, -0.16, -0.04, 0.12], "900 K": [-0.49, -0.31, -0.13, 0.08]}, "conductivity_mass_in_electron_masses": {"300 K": [1.4, 1.4, 1.9, 3.9], "600 K": [2.8, 2.8, 3.0, 4.3], "900 K": [4.0, 4.0, 4.1, 5.1]}, "seebeck_mass_in_electron_masses": {"300 K": [1.2, 1.2, 1.4, 2.6], "600 K": [1.9, 1.9, 2.0, 2.4], "900 K": [2.1, 2.1, 2.1, 2.1]}, "highest_power_factor_over_relaxation_time_1e10_W_per_m_K2_s": {"300 K": 4.2, "600 K": 11, "900 K": 13}, "doping_at_that_power_factor_per_cm3": {"300 K": 7e+20, "600 K": 7e+20, "900 K": 7e+20}, "seebeck_coefficient_at_that_power_factor_microvolt_per_K": {"300 K": -86, "600 K": -149, "900 K": -179}, "with_a_coefficient_of_at_least_100_microvolt_per_K": {"highest_power_factor_over_relaxation_time_1e10_W_per_m_K2_s": {"300 K": 4.1}, "doping_at_that_power_factor_per_cm3": {"300 K": 4e+20}, "seebeck_coefficient_at_that_power_factor_microvolt_per_K": {"300 K": -101}}, "gap_of_these_bands_eV": 2.23}, "structure": {"cell": {"a": 5.318, "c": 14.903}, "sites": [["Cu", "4d", 0, 0.5, 0.25], ["P", "4e", 0, 0, 0.0957], ["S", "4f", 0.2089, 0.2089, 0], ["S", "8j", 0.2671, 0.2671, 0.3366]], "relaxed_in": "r²SCAN", "starting_structure": "a calculated one from the Materials Project"}, "ground_state": {"method": "r²SCAN", "program": "dft", "energy_above_hull_meV_per_atom": 0, "magnetic_order": "none"}, "notes_on_the_results": {"notes": ["The bands are r²SCAN's, corrected by a fit to HSE06's own levels at 48 k-points. Near the edges the fit misses a point that is left out of it by about 17 meV, on average.", "The bands have a gap of 2.23 eV, against a gap of 1.41 eV in r²SCAN with spin–orbit coupling.", "Within 0.3 eV of their bottom, the conduction bands have minima at Γ (one valley) and at A (one valley, shared by 2 bands, 0.28 eV higher). Near the conduction band's bottom the fit misses one of HSE06's own levels by 41 meV, so a valley there may be only the fit's, and the electrons' masses and coefficients may be well off. Valleys with a barrier of under 15 meV between them count as one.", "The highest power factor is sought among the dopings of 10¹⁷ to 10²¹ per cm³ that give the coefficient the carriers' own sign, and leave the Fermi level within 0.5 eV of the gap. At 300 K its coefficient is under 100 μV/K in size, so the carriers' own conduction of heat would leave a poor thermoelectric."], "on_the_method": {"known_error": "In our only tests with gaps over 1 eV in r²SCAN, on three oxides and TiCoSb, whose gaps reach 2.2 eV, it fell short of all 14 measured coefficients, typically by a third."}}, "run_times": {"this_property": ["r²SCAN+SOC single point with band energies, 6 runs (20 atoms, 32 k-points): from 14 s (bands at 6 k-points) to 58 s (bands at 86 k-points) on 16 vCPUs (AMD EPYC), summing to 2.8 min.", "Gaussian-process model of a hybrid's correction to the bands, 4 runs: 1 s each on 4 vCPUs (AMD EPYC), summing to 4 s.", "HSE06+SOC single point with band energies, 6 runs (20 atoms, 16 k-points, light settings): from 1.7 min to 2.4 min (both of those: bands at 6 k-points) on 32 vCPUs (AMD EPYC), summing to 13 min.", "BoltzTraP2, band interpolation and Boltzmann transport (20 atoms, 15 bands, 105 irreducible k-points): 3 s on 4 vCPUs (AMD EPYC).", "BoltzTraP2, band interpolation and search for valleys (20 atoms, 15 bands, 105 irreducible k-points): 2 s on 4 vCPUs (AMD EPYC).", "Together these used 7.6 vCPU-hours."]}}